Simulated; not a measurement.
{"formula": "Ta11Ru", "space_group": "Immm", "property": "relaxed structure and formation energy", "method": {"name": "r²SCAN", "program": "dft", "known_error": "On alloys and other crystals with few anions or none in our tests, it missed measured formation enthalpies by 0.05 eV per atom and volumes by 1.5% on average. Its competing phases and elements may have used any of our builds. Put on one zero, their energies agreed within 0.13 meV per atom in nine of ten, but about one magnetic run in fifty ended in another state."}, "notes": ["A learned potential took the relaxation's first steps, and DFT finished it. No distortion of lower symmetry was looked for, except any that an order of spins or orbitals brings, so the crystal may be unstable against one.", "The values with spin–orbit coupling rest on a further run, with no atom moved. All the others leave it out.", "The hull is built from a list of measured and predicted phases of these elements, in the same method. Most of those were relaxed by a learned potential and then loosely by DFT, which in a few left the potential's cell as it was.", "In our tests the cohesive energies of 22 transition metals missed by 0.4 eV per atom on average, and a compound carries its elements' errors in proportion.", "The states at the Fermi level are averaged over about 0.1 eV.", "A label such as Ta1 counts that element's sites, in the structure's order.", "The formation energy is relative to bcc Ta and hcp Ru.", "Our list of phases has no other structure of this formula, so none was compared."], "structure": {"cell": {"a": 4.637, "b": 6.578, "c": 13.833}, "sites": [["Ta", "2a", 0, 0, 0], ["Ta", "4h", 0, 0.2419, 0.5], ["Ta", "4i", 0, 0, 0.3296], ["Ta", "4j", 0.5, 0, 0.1642], ["Ta", "8l", 0, 0.254, 0.1635], ["Ru", "2d", 0.5, 0, 0.5]], "relaxed_in": "r²SCAN", "before_relaxation": {"source": "a guess, made by putting other elements into another crystal's structure, and relaxing or resizing it with learned potentials", "space_group": "Immm", "cell": {"a": 4.635, "b": 6.559, "c": 13.934}, "sites": [["Ta", "2a", 0, 0, 0], ["Ta", "4h", 0, 0.2393, 0.5], ["Ta", "4i", 0, 0, 0.3281], ["Ta", "4j", 0.5, 0, 0.1646], ["Ta", "8l", 0, 0.2552, 0.1628], ["Ru", "2d", 0.5, 0, 0.5]]}}, "values": {"formation_energy_eV_per_atom": -0.102, "energy_above_hull_meV_per_atom": 17, "cohesive_energy_eV_per_atom": 7.92, "band_gap_eV": 0.0, "states_at_fermi_level_per_eV_per_atom": 0.98, "unenhanced_sommerfeld_coefficient_mJ_per_K2_per_mol_of_atoms": 2.31, "density_g_per_cm3": 16.46, "volume_Å3_per_atom": 17.58, "magnetic_order": "none", "formation_energy_with_spin_orbit_eV_per_atom": -0.105, "band_gap_with_spin_orbit_eV": 0.0, "states_at_fermi_level_with_spin_orbit_per_eV_per_atom": 1.01, "dimensions_of_bonding": 3, "is_polar": false, "nearest_neighbours_Å": {"Ta–Ru": 2.78, "Ta–Ta": 2.81}, "neighbours": {"Ta1": "12 Ta (4 at 2.81, 4 at 2.87 and 4 at 3.25 Å) and 2 Ru at 3.29 Å", "Ta2": "2 Ru at 2.81 Å and 12 Ta at 2.84 to 3.39 Å", "Ta3": "12 Ta (8 at 2.83 to 2.84 and 4 at 3.26 to 3.29 Å) and 2 Ru at 3.31 Å", "Ta4": "14 Ta (8 at 2.84 to 2.88 and 6 at 3.25 to 3.29 Å)", "Ta5": "1 Ru at 2.78 Å and 13 Ta (7 at 2.81 to 2.88 and 6 at 3.24 to 3.34 Å)", "Ru": "14 Ta (8 at 2.78 to 2.81 and 6 at 3.29 to 3.31 Å)"}, "lowest_mixture_of_other_formulas": [{"formula": "Ta5Ru", "space_group": "C2/m", "share_of_atoms": 0.5, "formation_energy_eV_per_atom": -0.229, "structure_is_from": "Alexandria"}, {"formula": "Ta", "space_group": "P-42_1m", "share_of_atoms": 0.5, "formation_energy_eV_per_atom": -0.01, "lies_below_the_elements_reference": true, "structure_is_from": "the Materials Project"}], "energy_above_that_mixture_meV_per_atom": 17}, "notes_on_the_results": {"notes": ["The relaxed crystal is itself among the listed phases, one built by analogy with a form of Ta₆Mo₅Ru.", "No lower state came from starting with parallel or opposed spins."]}, "run_times": {"relaxation_and_ground_state": ["The learned potential PET-MAD, first guess at the structure, which DFT may not use (12 atoms): 11 s on 4 vCPUs (AMD EPYC).", "r²SCAN single point, 22 runs (12 atoms): from 16 s (48 k-points, spin-polarised) to 50 s (144 k-points, spin-polarised, light settings) on 4 vCPUs, summing to 11 min.", "r²SCAN single point, 2 runs (12 atoms): 9 s (432 k-points) and 16 s (144 k-points, spin-polarised, light settings) on 16 vCPUs (AMD EPYC).", "r²SCAN relaxation, 2 runs (12 atoms, 5 steps): 17 s (432 k-points) and 19 s (200 k-points) on 16 vCPUs.", "r²SCAN single point with band energies (12 atoms, 192 k-points, bands at 175 k-points): 17 s on 16 vCPUs (AMD EPYC).", "r²SCAN single point with density of states (12 atoms, 135 k-points, 1,080-point k-mesh for the density of states): 11 s on 16 vCPUs (AMD EPYC).", "r²SCAN+SOC single point with density of states (12 atoms, 135 k-points, 1,080-point k-mesh for the density of states): 39 s on 16 vCPUs (AMD EPYC).", "Together these used 78 vCPU-minutes."]}}